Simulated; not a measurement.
{"formula": "CoRuAl2", "space_group": "P4/mmm", "property": "electric field gradients and quadrupole couplings", "method": {"name": "r²SCAN", "program": "dft", "known_error": "In our tests on 74 crystals, none a known magnet or with a U, 83 quadrupole couplings lay typically 10% from the measured ones, but small ones can be far off, and in four salts with nearly degenerate d orbitals Fe's Mössbauer splittings were mostly 1.6 to 3 times too large."}, "notes": ["The gradients are for atoms at rest. Vzz is the tensor's principal value of largest size. A coupling is the size of eQVzz/h, for the isotope's tabulated quadrupole moment Q (Stone, IAEA, INDC(NDS)-0833, 2021).", "The gradients are those of the magnetic state, whose order, uneven filling of the orbitals or slight distortion can give a site a gradient or an asymmetry that the structure's symmetry forbids. Where it makes a site's atoms differ, the largest is given. An NQR line leaves out the hyperfine field of that order, which would split it.", "The remaining notes are on the crystal's structure and ground state.", "r²SCAN puts the magnetic metals Cr, Fe and Co too low in energy beside many of their compounds, so one that has been made can seem unstable, most of all where that element is among its competing phases."], "caution": "Some of these results are doubtful; see the notes after them.", "values": {"sites": {"Co": {"Vzz_1e21_V_per_m2": 1.98, "asymmetry": 0.9, "isotope": "59Co", "quadrupole_coupling_size_MHz": 20.1, "highest_NQR_line_MHz": 3.93}, "Ru": {"Vzz_1e21_V_per_m2": -1.09, "asymmetry": 0.93, "isotope": "101Ru", "quadrupole_coupling_size_MHz": 12.1, "highest_NQR_line_MHz": 3.24}, "Al": {"Vzz_1e21_V_per_m2": 0.05, "asymmetry": 0.54, "Vzz_axis": "at right angles to c", "isotope": "27Al", "quadrupole_coupling_size_MHz": 0.191, "highest_NQR_line_MHz": 0.054}}}, "structure": {"cell": {"a": 2.928, "c": 5.797}, "sites": [["Co", "1a", 0, 0, 0], ["Ru", "1b", 0, 0, 0.5], ["Al", "2h", 0.5, 0.5, 0.2423]], "relaxed_in": "r²SCAN", "starting_structure": "a calculated one from the Open Quantum Materials Database"}, "ground_state": {"method": "r²SCAN", "program": "dft", "energy_above_hull_meV_per_atom": 27, "magnetic_order": "antiferromagnetic"}, "notes_on_the_results": {"notes": ["By Löwdin's projections, Al's p orbital along the axis of Vzz holds 0.75 electrons, and the two across it 0.76 each on average. These counts move charge from anions to cations, so they compare only between sites with like neighbours, and to about 0.03 electron. In our tests an imbalance of under 0.2 electron followed the gradient poorly.", "At Co and Ru, a coarser mesh of k-points may change the gradient by up to a quarter, or by 0.04 × 10²¹ V/m² where it is small.", "Where the asymmetry is near 1, Vzz's sign and axis say little.", "The remaining notes are on the crystal's structure and ground state.", "The crystal lies 27 meV per atom above another structure of this formula, one from the Materials Project in space group Fm-3m.", "DFT often gives a metal weak moments that the real one lacks, so this one's may not be real.", "In its magnetic order, a distortion strains the crystal by up to 0.7%, which is averaged out in the structure that is given."]}, "run_times": {"this_property": ["r²SCAN single point with electric field gradients, 2 runs (8 atoms, spin-polarised): 36 s (1,792 k-points) and 3.0 min (3,800 k-points) on 16 vCPUs.", "r²SCAN single point (8 atoms, 2,048 k-points, spin-polarised): 2.5 min on 16 vCPUs (Intel Xeon).", "Together these used 98 vCPU-minutes."]}}